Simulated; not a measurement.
{"formula": "Cu2GaAlTe4", "space_group": "I-42m", "property": "electric field gradients and quadrupole couplings", "method": {"name": "r²SCAN+rVV10", "program": "dft", "known_error": "In our tests on 74 crystals, 83 quadrupole couplings of various elements lay typically 10% from the measured ones, and within 25% four times in five, though small ones can be far off."}, "notes": ["The gradients are for atoms at rest. Vzz is the tensor's principal value of largest size. A coupling is the size of eQVzz/h, for the isotope's tabulated quadrupole moment Q (Stone, IAEA, INDC(NDS)-0833, 2021).", "Spin–orbit coupling is left out, which can move the gradients at and beside Te. In our tests it moved some heavy elements' by next to nothing, and Bi's in Bi₂Se₃ by over half.", "The remaining notes are on the crystal's structure and ground state.", "r²SCAN+rVV10 puts Cu's and Ag's filled d levels too high, so such a compound's gap is typically 0.6 to 1.1 eV too narrow, and can close.", "With spin–orbit coupling a gap in r²SCAN+rVV10 is usually too narrow, so it needn't be nearer the real one than the gap without."], "caution": "Some of these results are doubtful; see the notes after them.", "values": {"sites": {"Cu": {"Vzz_1e21_V_per_m2": -0.93, "asymmetry": 0.0, "Vzz_axis": "along c", "isotope": "63Cu", "quadrupole_coupling_size_MHz": 4.92, "highest_NQR_line_MHz": 2.46}, "Ga": {"Vzz_1e21_V_per_m2": 0.33, "asymmetry": 0.0, "isotope": "69Ga", "quadrupole_coupling_size_MHz": 1.36, "highest_NQR_line_MHz": 0.679}, "Al": {"Vzz_1e21_V_per_m2": 0.077, "asymmetry": 0.0, "isotope": "27Al", "quadrupole_coupling_size_MHz": 0.272, "highest_NQR_line_MHz": 0.082}, "Te": {"Vzz_1e21_V_per_m2": -25.8, "asymmetry": 0.83}}}, "structure": {"cell": {"a": 5.981, "c": 12.055}, "sites": [["Cu", "4d", 0, 0.5, 0.25], ["Ga", "2a", 0, 0, 0], ["Al", "2b", 0, 0, 0.5], ["Te", "8i", 0.2496, 0.2496, 0.3683]], "relaxed_in": "r²SCAN+rVV10", "starting_structure": "a calculated one from the Alexandria database"}, "ground_state": {"method": "r²SCAN+rVV10", "program": "dft", "energy_above_hull_meV_per_atom": 9, "magnetic_order": "none"}, "notes_on_the_results": {"notes": ["By Löwdin's projections, Cu's d orbitals hold 9.84 electrons, and dxy + dx²−y² − (dxz + dyz)/2 − dz² is −0.02, with z along the axis of Vzz. These counts move charge from anions to cations, so they compare only between sites with like neighbours, and to about 0.03 electron. A positive imbalance makes Vzz more positive, but uneven p orbitals, which aren't counted, often outweigh it.", "Where the asymmetry is near 1, Vzz's sign and axis say little."]}, "run_times": {"this_property": ["r²SCAN+rVV10 single point with electric field gradients (8 atoms, 200 k-points): 14 s on 4 vCPUs (AMD EPYC).", "r²SCAN+rVV10 single point (8 atoms, 200 k-points): 16 s on 4 vCPUs (AMD EPYC).", "Together these used 2.0 vCPU-minutes."]}}